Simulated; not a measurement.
{"formula": "Rb2Ag2MgBr6", "space_group": "C2/m", "property": "Bader charges", "method": {"name": "r²SCAN+rVV10, with Bader's analysis of the density", "program": "our DFT code", "known_error": "In our tests on over 100 crystals, our DFT code's and VASP's mean charges of an element differed by 0.01 e in the median, and by about 0.3 e at most, in perchlorates, where our DFT code's match a calculation with all the electrons."}, "notes": ["A Bader charge is not an oxidation state: in a salt it's usually smaller, and in an alloy it also counts how the atoms share the space.", "Our own script averages the atoms' charges, and gives any maximum of the density on a bond between two like atoms of a non-metal or metalloid to those atoms.", "The remaining notes are on the crystal's structure and ground state.", "r²SCAN+rVV10 puts Cu's and Ag's filled d levels too high, so such a compound's gap is typically 1 to 2 eV too narrow, and can close."], "structure": {"cell": {"a": 14.465, "b": 7.486, "c": 7.367, "beta": 120.96}, "sites": [["Rb", "4i", 0.2486, 0, 0.7004], ["Ag", "4i", 0.4187, 0, 0.2851], ["Mg", "2a", 0, 0, 0], ["Br", "4i", 0.2143, 0, 0.1286], ["Br", "8j", 0.0485, 0.245, 0.2952]], "relaxed_in": "r²SCAN+rVV10", "starting_structure": "a calculated one from the Alexandria database"}, "values": {"mean_charges_e": {"Rb": 0.86, "Ag": 0.46, "Mg": 1.71, "Br": -0.73}, "mean_basin_volumes_Å3": {"Rb": 29.6, "Ag": 23.1, "Mg": 6.0, "Br": 38.4}}, "ground_state": {"method": "r²SCAN+rVV10", "program": "our DFT code", "energy_above_hull_meV_per_atom": 69, "magnetic_order": "none"}, "run_times": {"this_property": ["Our DFT code, r²SCAN+rVV10 single point with Bader charges (11 atoms, 120 k-points): 13 s on 16 vCPUs (Intel Xeon)."]}}